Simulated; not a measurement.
{"material": "I4/mcm Mo₂B(211) on C2/m Nb₆C₅(11-1)", "family": "joints between two conductors", "design": {"substrate": "Nb6C5", "film": "Mo2B", "fit": 1}, "method": "One abrupt interface between two stoichiometric slabs in vacuum, at 0 K, with the film strained to the substrate. Indices are on the axes of each space group's standard setting. Each crystal was relaxed beforehand in r²SCAN+rVV10 in VASP. The learned potential PET-MAD ranked its faces and endings, and with D3 chose the arrangement, and but for magnetic metals and some other magnets set the film's thinning and inner displacements and each slab's far face, which DFT holds as they are. r²SCAN+rVV10 in our DFT code (PAW, 480 eV, dipole correction) relaxed up to 6 Å on each side of the interface, and the same atoms of each slab alone, for up to three pairs of endings. The values are those of the pair with the highest work of separation less the cost of its two cuts, which is the potential's less what the bare slabs gain in DFT.", "check_against_measurements": {"summary": "The works were compared with published values for 30 pairs. The 6 pairs of solid elements, whose values rest on estimated surface energies, were 0.27 J/m² off (root mean square), but the 24 of a metal on a carbide, nitride or boride, mostly measured as liquid drops and then raised by 28% (the median by which the solid metals' calculated surface energies exceed their liquids' measured surface tensions), were 1.3 J/m² too high on average, and their differences hardly beat predicting none (1.15 against 1.26 J/m²). The work functions of 41 faces, nearly all of elements, were 0.31 eV off, and 0.11 eV too low on average. Works between other compounds, and the distance, are unchecked. About a fifth of the library was added after this comparison: most of its magnets, ordered alloys and semimetals, every crystal of over 24 atoms, and those with Pr, Nd or a noble gas.", "properties": {"work of separation": {"bar": "missed, with an error in a change of 1.18 J/m², against a bar of 0.45 and 1.44 for predicting no change", "least_change_taken_as_resolved": "1.45 J/m²"}, "contact potential": {"bar": "missed, with an error in a change of 0.41 eV, against a bar of 0.30 and 0.82 for predicting no change", "least_change_taken_as_resolved": "0.45 eV"}}}, "warnings": ["Nothing tests how far the two crystals would react in time, or whether this interface could be grown. Other faces, endings or oxygen contents can give very different values."], "substrate": {"formula": "Nb6C5", "space_group": "C2/m", "lattice_lengths_A": [5.478, 9.474, 5.469], "face": "(11-1)", "cells_in_the_ending": 1, "outer_planes_before_relaxing": "C, Nb₂ at 0.7 Å, C₂ at 1.4 Å, Nb₂ at 2.0 Å", "on_the_relaxed_bare_face": "each element's outermost atom lies at a depth of 0.0 Å for C and 0.7 Å for Nb", "bare_work_function_eV": 4.43}, "film": {"formula": "Mo2B", "space_group": "I4/mcm", "lattice_lengths_A": [5.533, 5.533, 4.753], "face": "(211)", "cells_in_the_ending": 1, "outer_planes_before_relaxing": "MoB, Mo₂ at 0.5 Å, MoB at 1.0 Å, MoB at 2.3 Å", "on_the_relaxed_bare_face": "each element's outermost atom lies at a depth of 0.0 Å for B and 0.2 Å for Mo", "note": "The lattice lengths are the unstrained crystal's, and the bare levels the strained film's.", "bare_work_function_eV": 4.79}, "fit": "2 cells of Mo₂B(211) on 2 of Nb₆C₅(11-1), with [01-1] along [112], in 66.0 Å² and 138 atoms; the film is strained by +3.5% and −3.8% in the plane and +0.2% along its normal", "values": {"work_of_separation_J_per_m2": 4.35, "shortest_distance_across_A": 1.58, "contact_potential_eV": 0.36}, "standard_errors": {"work_of_separation_J_per_m2": 0.06, "contact_potential_eV": 0.4, "shortest_distance_across_A": 0.28}, "definitions": {"work_of_separation_J_per_m2": "The energy to part the interface into two relaxed slabs, with the film still strained.", "shortest_distance_across_A": "The shortest distance between an atom of the substrate and one of the film.", "contact_potential_eV": "The film's work function less the substrate's, on the bare faces that join.", "standard_errors": "Rough allowances for tied endings, a field in a slab, charge in r²SCAN's bands or a semimetal's gap on the k-mesh. They aren't statistical, and leave out the method's own error."}, "search": ["the learned potential PET-MAD, with D3's dispersion, relaxed 32 placings of 2 pairs of endings, and has a work of separation of 4.51 J/m² for this one", "Nb₆C₅ ends, before relaxing and in one cell of its face, in C, Nb₂ at 0.7 Å, C₂ at 1.4 Å, Nb₂ at 2.0 Å", "Mo₂B ends, before relaxing and in one cell of its face, in MoB, Mo₂ at 0.5 Å, MoB at 1.0 Å, MoB at 2.3 Å"], "other_endings": ["in the same DFT with Nb₆C₅ ending in Nb₂, C₂ at 0.7 Å, Nb₂ at 1.3 Å, C₂ at 2.0 Å, which ranks 0.12 J/m² behind: contact potential +1.16 eV and work of separation 4.24 J/m², with a bare work function of 3.63 eV for Nb₆C₅ and B–Nb nearest across (its joined cell's furthest atom, of B, moved 0.56 Å)", "another pair of endings ties with the first, in this ranking or in the potential's alone, so its values could have come first"], "bonding": "shortest distance across 1.58 Å (B–C, the film's atom first); contacts within 1.17 times their covalent radii and 0.7 Å of both atoms' shortest: B–C 1.5 per nm² at 1.58 Å, Mo–C 12.1 per nm² at 2.03–2.32 Å, B–Nb 3.0 per nm² at 2.25–2.68 Å, Mo–Nb 10.6 per nm² at 2.61–3.28 Å", "structure": {"cell_A": [[3.652, 6.035, 0.0], [-7.292, 6.035, 0.0], [0.0, 0.0, 38.4]], "symbols": "Nb Nb C C Nb Nb C C Nb Nb C Nb Nb C C Nb Nb C C Nb Nb C Nb Nb C C Nb Nb C C Nb Nb C Nb Nb C C Nb Nb C C Nb Nb C Nb Nb C C Nb Nb C C Nb Nb C Nb Nb C C Nb Nb C C Nb Nb C B Mo Mo Mo Mo B B Mo Mo Mo Mo B B Mo Mo Mo Mo B B Mo Mo Mo Mo B B Mo Mo Mo Mo B B Mo Mo Mo Mo B B Mo Mo Mo Mo B B Mo Mo Mo Mo B B Mo Mo Mo Mo B B Mo Mo Mo Mo B B Mo Mo Mo Mo B B Mo Mo Mo Mo B", "substrate_atoms": 66, "positions_from_the_learned_potential_A": [[-5.37, 6.59, 7.23], [1.01, 3.59, 7.27], [1.87, 5.47, 7.64], [-4.52, 8.51, 7.65], [-3.66, 10.41, 8.41], [-2.81, 7.37, 8.49], [-0.01, 3.28, 9.05], [-6.36, 6.29, 9.05], [-5.5, 8.19, 9.75], [0.84, 5.2, 9.76], [-3.63, 7.12, 10.39], [-0.83, 3.01, 11.07], [-7.24, 6.06, 11.11], [0.9, 1.9, 11.76], [0.01, 4.93, 11.77], [-4.49, 6.87, 12.32], [1.79, 3.82, 12.54], [2.73, 5.75, 13.1], [-3.61, 8.78, 13.08], [-0.95, 4.59, 13.73], [-0.09, 1.65, 13.76], [0.91, 3.56, 14.46], [1.91, 5.48, 15.13], [-4.5, 8.55, 15.09], [-3.65, 10.41, 15.78], [-2.67, 7.42, 15.76], [0.07, 3.26, 16.38], [-6.38, 6.3, 16.56], [-5.5, 8.18, 17.12], [0.89, 5.16, 17.23], [-3.64, 7.1, 17.59], [-4.66, 10.06, 17.65], [-7.25, 6.0, 18.46], [0.1, 6.59, 7.23], [-0.81, 9.62, 7.27], [-3.6, 5.47, 7.64], [-2.7, 2.48, 7.65], [-1.84, 4.37, 8.41], [-0.99, 1.33, 8.49], [-1.83, 9.32, 9.05], [-0.89, 6.29, 9.05], [-0.03, 8.19, 9.75], [-4.63, 5.2, 9.76], [1.84, 7.12, 10.39], [-2.65, 9.05, 11.07], [-1.77, 6.06, 11.11], [-0.92, 7.94, 11.76], [-5.46, 4.93, 11.77], [0.98, 6.87, 12.32], [-3.68, 3.82, 12.54], [-2.73, 5.75, 13.1], [-1.81, 2.73, 13.12], [-2.77, 10.65, 13.72], [-1.89, 7.7, 13.75], [-0.89, 9.6, 14.46], [-3.54, 5.48, 15.11], [-2.68, 2.52, 15.22], [-1.82, 4.39, 15.81], [-0.91, 1.35, 15.84], [-1.75, 9.36, 16.36], [-0.9, 6.32, 16.6], [-0.02, 8.24, 17.25], [-4.62, 5.22, 17.26], [1.8, 7.05, 17.8], [-2.84, 4.17, 17.77], [-1.71, 6.08, 18.46], [-0.28, 5.0, 31.17], [-4.3, 3.94, 30.97], [-2.41, 6.13, 30.89], [-0.02, 7.27, 30.75], [-1.68, 3.35, 30.55], [-2.27, 8.42, 30.64], [-3.42, 2.91, 29.08], [-0.27, 4.95, 28.92], [1.68, 7.06, 28.74], [-3.21, 5.22, 28.68], [-1.33, 7.35, 28.37], [-1.77, 3.32, 28.21], [0.52, 3.83, 26.95], [0.11, 8.95, 26.8], [-1.63, 5.05, 26.5], [0.76, 6.08, 26.46], [-1.01, 2.24, 26.11], [-1.27, 7.33, 25.94], [0.74, 7.81, 24.83], [0.48, 3.85, 24.66], [-1.3, 9.03, 24.31], [-2.53, 4.03, 24.29], [-0.64, 6.19, 23.9], [-1.01, 2.25, 23.78], [-2.56, 5.75, 22.68], [0.81, 7.82, 22.42], [-0.96, 3.98, 22.08], [-2.09, 7.95, 22.04], [-3.93, 4.11, 21.89], [-0.45, 6.26, 21.32], [1.3, 6.68, 20.38], [-2.48, 5.75, 20.3], [-0.67, 7.87, 19.35], [-1.69, 2.84, 19.94], [0.08, 5.05, 19.26], [-3.89, 4.01, 19.78], [-3.92, 8.02, 31.17], [-0.65, 0.92, 30.97], [1.24, 3.11, 30.89], [-3.67, 10.29, 30.75], [-5.33, 6.37, 30.55], [1.38, 5.4, 30.64], [-7.06, 5.93, 29.08], [-3.91, 7.97, 28.92], [-1.97, 10.08, 28.74], [0.43, 2.2, 28.68], [2.31, 4.33, 28.37], [-5.42, 6.33, 28.21], [-3.13, 6.85, 26.95], [-3.54, 11.97, 26.8], [-5.27, 8.07, 26.5], [-2.88, 9.1, 26.46], [-4.66, 5.25, 26.11], [2.38, 4.31, 25.94], [-2.9, 10.83, 24.83], [-3.17, 6.87, 24.66], [2.33, 6.03, 24.3], [-6.18, 7.05, 24.24], [-4.28, 9.19, 23.97], [-4.63, 5.27, 23.8], [1.21, 2.72, 22.55], [-2.82, 10.78, 22.45], [-4.59, 6.91, 22.05], [1.4, 5.01, 22.08], [-0.29, 1.11, 21.8], [-4.47, 9.2, 21.75], [-1.92, 9.74, 20.41], [1.14, 2.74, 20.23], [-4.16, 10.88, 20.14], [-5.35, 5.78, 19.48], [-3.55, 8.33, 19.86], [-0.22, 1.06, 19.55]], "relaxed_positions_A": [[-5.37, 6.59, 7.23], [1.01, 3.59, 7.27], [1.87, 5.47, 7.64], [-4.52, 8.51, 7.65], [-3.66, 10.41, 8.41], [-2.81, 7.37, 8.49], [-0.01, 3.28, 9.05], [-6.36, 6.29, 9.05], [-5.5, 8.19, 9.75], [0.84, 5.2, 9.76], [-3.63, 7.12, 10.39], [-0.83, 3.01, 11.07], [-7.24, 6.06, 11.11], [0.9, 1.9, 11.76], [0.01, 4.93, 11.77], [-4.49, 6.87, 12.32], [1.79, 3.82, 12.54], [2.73, 5.75, 13.1], [-3.62, 8.78, 13.08], [-0.97, 4.59, 13.71], [-0.11, 1.65, 13.75], [0.89, 3.56, 14.46], [1.9, 5.47, 15.13], [-4.51, 8.55, 15.1], [-3.66, 10.42, 15.77], [-2.7, 7.41, 15.76], [0.06, 3.26, 16.4], [-6.42, 6.3, 16.57], [-5.51, 8.19, 17.11], [0.89, 5.17, 17.2], [-3.7, 7.12, 17.62], [-4.65, 10.07, 17.67], [-7.28, 5.99, 18.49], [0.1, 6.59, 7.23], [-0.81, 9.62, 7.27], [-3.6, 5.47, 7.64], [-2.7, 2.48, 7.65], [-1.84, 4.37, 8.41], [-0.99, 1.33, 8.49], [-1.83, 9.32, 9.05], [-0.89, 6.29, 9.05], [-0.03, 8.19, 9.75], [-4.63, 5.2, 9.76], [1.84, 7.12, 10.39], [-2.65, 9.05, 11.07], [-1.77, 6.06, 11.11], [-0.92, 7.94, 11.76], [-5.46, 4.93, 11.77], [0.98, 6.87, 12.32], [-3.68, 3.82, 12.54], [-2.73, 5.75, 13.09], [-1.82, 2.73, 13.12], [-2.78, 10.65, 13.73], [-1.91, 7.69, 13.74], [-0.91, 9.6, 14.46], [-3.54, 5.48, 15.11], [-2.69, 2.52, 15.21], [-1.83, 4.39, 15.8], [-0.94, 1.35, 15.84], [-1.77, 9.34, 16.36], [-0.94, 6.28, 16.6], [-0.04, 8.23, 17.22], [-4.62, 5.22, 17.21], [1.76, 7.05, 17.8], [-2.87, 4.16, 17.77], [-1.74, 6.06, 18.47], [-0.29, 4.92, 31.22], [-4.31, 3.86, 31.02], [-2.42, 6.05, 30.94], [-0.03, 7.19, 30.8], [-1.69, 3.27, 30.6], [-2.28, 8.33, 30.69], [-3.43, 2.83, 29.13], [-0.28, 4.87, 28.97], [1.67, 6.98, 28.79], [-3.23, 5.14, 28.73], [-1.34, 7.27, 28.42], [-1.79, 3.23, 28.26], [0.51, 3.75, 27.0], [0.1, 8.87, 26.85], [-1.64, 4.97, 26.55], [0.75, 6.0, 26.52], [-1.02, 2.15, 26.16], [-1.28, 7.25, 25.99], [0.73, 7.73, 24.89], [0.47, 3.77, 24.71], [-1.32, 8.97, 24.36], [-2.53, 3.96, 24.31], [-0.67, 6.13, 23.95], [-1.0, 2.18, 23.83], [-2.58, 5.7, 22.7], [0.81, 7.71, 22.5], [-0.96, 3.92, 22.14], [-2.05, 7.84, 22.07], [-3.9, 4.04, 21.92], [-0.46, 6.23, 21.32], [1.28, 6.66, 20.41], [-2.5, 5.74, 20.32], [-0.65, 7.86, 19.3], [-1.7, 2.83, 19.96], [0.07, 5.04, 19.26], [-3.84, 3.95, 19.8], [-3.94, 7.94, 31.22], [-0.66, 0.84, 31.02], [1.22, 3.03, 30.94], [-3.68, 10.21, 30.8], [-5.34, 6.29, 30.6], [1.36, 5.32, 30.69], [-7.07, 5.85, 29.13], [-3.92, 7.88, 28.97], [-1.98, 10.0, 28.79], [0.42, 2.12, 28.73], [2.3, 4.25, 28.42], [-5.43, 6.25, 28.26], [-3.14, 6.77, 27.0], [-3.55, 11.89, 26.85], [-5.29, 7.99, 26.55], [-2.89, 9.02, 26.52], [-4.67, 5.17, 26.16], [2.37, 4.23, 25.99], [-2.91, 10.75, 24.89], [-3.18, 6.78, 24.71], [2.34, 5.95, 24.36], [-6.2, 6.98, 24.28], [-4.31, 9.14, 23.99], [-4.66, 5.2, 23.83], [1.16, 2.66, 22.6], [-2.83, 10.7, 22.46], [-4.64, 6.87, 22.09], [1.36, 4.96, 22.11], [-0.32, 1.06, 21.83], [-4.52, 9.17, 21.78], [-1.84, 9.61, 20.46], [1.13, 2.68, 20.24], [-4.25, 10.9, 20.18], [-5.32, 5.58, 19.39], [-3.56, 8.32, 19.94], [-0.31, 1.04, 19.58]], "largest_force_eV_per_A": 0.058}, "run_times": ["structure search with the learned potential PET-MAD and D3 (138 atoms): 288 s on 16 vCPUs (AMD EPYC).", "r²SCAN+rVV10 relaxation of a slab in our DFT code, 5 runs (66 to 138 atoms): 83 to 451 s each on 16 vCPUs (AMD EPYC, Intel Xeon).", "r²SCAN+rVV10 single point of a slab in our DFT code, 5 runs (66 to 138 atoms): 57 to 842 s each on 16 vCPUs (Intel Xeon)."]}